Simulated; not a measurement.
{"formula": "Ca3Pa2PuP6", "space_group": "C2/m", "property": "relaxed structure and formation energy", "method": {"name": "r²SCAN", "program": "dft", "known_error": "On compounds of Pa to Cm in our tests, with or without rVV10, it missed over 50 measured formation enthalpies by 0.07 to 0.08 eV per atom and 147 volumes by 2.2% on average."}, "notes": ["A learned potential took the relaxation's first steps, and DFT finished it. No distortion of lower symmetry was looked for, except any that an order of spins or orbitals brings, so the crystal may be unstable against one.", "The values with spin–orbit coupling rest on a further run, with no atom moved and the spins started along c. All the others leave it out. With Pa to Cm we haven't tested the coupling's effect on the formation energy against measurement, and it can differ much between functionals and between programs.", "The hull is built from a list of measured and predicted phases of these elements, in the same method. Most of those were relaxed by a learned potential and then loosely by DFT, which in a few left the potential's cell as it was.", "In our tests the cohesive energies of Th to Cm missed by up to 1 eV per atom.", "The density takes Pu's mass number as 244.", "The states at the Fermi level are averaged over about 0.1 eV.", "A label such as Ca1 counts that element's sites, in the structure's order.", "Our list of phases has no other structure of this formula, so none was compared.", "Few compounds of Pa have been made, so a missing competing phase is likelier than usual.", "A partly filled 5f shell has several states in r²SCAN, and a calculation can end in one that is up to 0.1 eV per atom above the lowest, with another gap and another ranking of the magnetic orders. In our tests, r²SCAN's volumes for metals with moments on plutonium ran from 6% too small to 10% too large.", "The moments on plutonium are the spins alone, without the orbital moment, which opposes the spin and is usually as large or larger. The real moments on plutonium, and their order, may be quite different, and in many such metals they vanish. With five 5f electrons plutonium's real moment is about 1 μB at most, and with six it is zero, so a larger spin here doesn't mean a larger real moment.", "Protactinium and plutonium have no stable isotopes, so this crystal is radioactive.", "DFT can miss strong correlation in the 5f bands of protactinium and plutonium, so the real states at the Fermi level may be quite different.", "r²SCAN can give a metal moments that are too large, or that the real one lacks, and can choose the wrong order."], "structure": {"cell": {"a": 7.075, "b": 12.26, "c": 7.051, "beta": 109.58}, "sites": [["Ca", "2a", 0, 0, 0], ["Ca", "4g", 0, 0.3353, 0], ["Pa", "4h", 0, 0.167, 0.5], ["Pu", "2d", 0, 0.5, 0.5], ["P", "4i", 0.2337, 0, 0.7317], ["P", "8j", 0.2484, 0.3284, 0.7307]], "relaxed_in": "r²SCAN", "before_relaxation": {"source": "a calculated one from the Alexandria database", "space_group": "C2/m", "cell": {"a": 7.066, "b": 12.235, "c": 7.028, "beta": 109.59}, "sites": [["Ca", "2a", 0, 0, 0], ["Ca", "4g", 0, 0.3348, 0], ["Pa", "4h", 0, 0.1669, 0.5], ["Pu", "2d", 0, 0.5, 0.5], ["P", "4i", 0.2361, 0, 0.7297], ["P", "8j", 0.2466, 0.3298, 0.7291]]}}, "values": {"formation_energy_eV_per_atom": -1.477, "energy_above_hull_meV_per_atom": 18, "cohesive_energy_eV_per_atom": 5.02, "band_gap_eV": 0.0, "states_at_fermi_level_per_eV_per_atom": 0.56, "unenhanced_sommerfeld_coefficient_mJ_per_K2_per_mol_of_atoms": 1.31, "density_g_per_cm3": 5.83, "volume_Å3_per_atom": 24.01, "magnetic_order": "ferromagnetic", "kind_of_order_is_decided_in_this_method": true, "net_moment_μB_per_formula_unit": 5.66, "formation_energy_with_spin_orbit_eV_per_atom": -1.488, "band_gap_with_spin_orbit_eV": 0.0, "states_at_fermi_level_with_spin_orbit_per_eV_per_atom": 0.64, "dimensions_of_bonding": 3, "is_polar": false, "nearest_neighbours_Å": {"Pa–P": 2.78, "Pu–P": 2.87, "Ca–P": 2.9}, "neighbours": {"Ca1": "6 P (2 at 2.90 and 4 at 2.99 Å) [CaP₆ octahedron, angles 86 to 94°]", "Ca2": "6 P (2 at 2.92, 2 at 2.97 and 2 at 2.99 Å) [CaP₆ octahedron, angles 86 to 94°]", "Pa": "6 P (2 at 2.78 and 4 at 2.79 Å) [PaP₆ octahedron, angles 86 to 93°]", "Pu": "6 P (4 at 2.87 and 2 at 2.88 Å) [PuP₆ octahedron, angles 86 to 94°]", "P1": "2 Pa at 2.79 Å, 1 Pu at 2.88 Å and 3 Ca (1 at 2.90 and 2 at 2.97 Å)", "P2": "2 Pa at 2.78 and 2.79 Å, 1 Pu at 2.87 Å and 3 Ca (1 at 2.92 and 2 at 2.99 Å)"}, "lowest_mixture_of_other_formulas": [{"formula": "Ca2PaP3", "space_group": "C2/m", "share_of_atoms": 0.75, "formation_energy_eV_per_atom": -1.483, "structure_is_from": "Alexandria"}, {"formula": "PaPu2P3", "space_group": "Immm", "share_of_atoms": 0.25, "formation_energy_eV_per_atom": -1.53, "structure_is_from": "Alexandria"}], "energy_above_that_mixture_meV_per_atom": 18}, "notes_on_the_results": {"notes": ["Through its 6 P, each Ca shares edges with 6 Ca, 4 Pa and 2 Pu, and corners with 4 Pa and 2 Pu. Through its 6 P, Pa shares edges with 6 Ca, 3 Pa and 3 Pu, and corners with 6 Ca. Through its 6 P, Pu shares edges with 6 Ca and 6 Pa, and corners with 6 Ca.", "The formation energy is relative to fcc Ca, tetragonal Pa, distorted δ-Pu (not its usual form, antiferromagnetic in r²SCAN, unlike the real metal) and black P (measured enthalpies usually start from red P or else from white P, which lies higher)."]}, "run_times": {"relaxation_and_ground_state": ["The learned potential PET-OMat, first guess at the structure, which DFT may not use (12 atoms): 11 s on 4 vCPUs (AMD EPYC).", "r²SCAN single point (12 atoms, 36 k-points, spin-polarised): 2.4 min on 4 vCPUs (Intel Xeon).", "r²SCAN single point, 12 runs (spin-polarised): from 71 s (24 atoms, 96 k-points, light settings) to 9.3 min (48 atoms, 48 k-points, light settings) on 16 vCPUs, summing to 45 min.", "r²SCAN single point (24 atoms, 144 k-points, spin-polarised): 20 min on 32 vCPUs (Intel Xeon).", "r²SCAN relaxation, 2 runs (spin-polarised): 4.1 min (12 atoms, 135 k-points, 7 steps) and 18 min (24 atoms, 144 k-points, 4 steps) on 16 vCPUs (Intel Xeon).", "r²SCAN single point with band energies, 2 runs (12 atoms, 288 k-points, spin-polarised): 4.7 min (bands at 17 k-points) and 6.0 min (bands at 222 k-points) on 16 vCPUs (Intel Xeon).", "r²SCAN single point with density of states (12 atoms, 4×4×4 k-mesh, 8×8×8 k-mesh for the density of states, spin-polarised): 99 s on 16 vCPUs (Intel Xeon).", "r²SCAN+SOC single point with density of states (12 atoms, 4×4×4 k-mesh, 8×8×8 k-mesh for the density of states): 7.6 min on 16 vCPUs (Intel Xeon).", "Together these used 34 vCPU-hours."]}}